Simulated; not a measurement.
{"formula": "Rb3K2ReO6", "space_group": "C2/m", "property": "relaxed structure and formation energy", "method": {"name": "r²SCAN", "program": "dft", "known_error": "On oxides and halides in our tests, it missed measured formation enthalpies by 0.07 eV per atom and volumes by 1% on average. Its competing phases and elements may have used any of our builds. Put on one zero, their energies agreed within 0.13 meV per atom in nine of ten, but about one magnetic run in fifty ended in another state."}, "notes": ["A learned potential took the relaxation's first steps, and DFT finished it. No distortion of lower symmetry was looked for, except any that an order of spins or orbitals brings, so the crystal may be unstable against one.", "The values with spin–orbit coupling rest on a further run, with no atom moved. All the others leave it out.", "The hull is built from a list of measured and predicted phases of these elements, in the same method. Most of those were relaxed by a learned potential and then loosely by DFT, which in a few left the potential's cell as it was.", "In our tests the cohesive energies of 22 transition metals missed by 0.4 eV per atom on average, and a compound carries its elements' errors in proportion.", "A label such as Rb1 counts that element's sites, in the structure's order.", "The formation energy is relative to bcc Rb, bcc K, hcp Re and O₂ molecules.", "Our list of phases has no other structure of this formula, so none was compared.", "The gap in r²SCAN is typically 20 to 30% too narrow, by our tests."], "structure": {"cell": {"a": 6.398, "b": 10.981, "c": 6.413, "beta": 109.29}, "sites": [["Rb", "2a", 0, 0, 0], ["Rb", "4g", 0, 0.3282, 0], ["K", "4h", 0, 0.1659, 0.5], ["Re", "2d", 0, 0.5, 0.5], ["O", "4i", 0.3197, 0, 0.6834], ["O", "8j", 0.1822, 0.3777, 0.6801]], "relaxed_in": "r²SCAN", "before_relaxation": {"source": "a calculated one from the Open Quantum Materials Database", "space_group": "C2/m", "cell": {"a": 6.372, "b": 10.954, "c": 6.39, "beta": 109.37}, "sites": [["Rb", "2a", 0, 0, 0], ["Rb", "4g", 0, 0.3284, 0], ["K", "4h", 0, 0.1661, 0.5], ["Re", "2d", 0, 0.5, 0.5], ["O", "4i", 0.3161, 0, 0.6853], ["O", "8j", 0.1851, 0.3758, 0.6839]]}}, "values": {"formation_energy_eV_per_atom": -1.806, "energy_above_hull_meV_per_atom": 0, "cohesive_energy_eV_per_atom": 4.18, "band_gap_eV": 2.77, "gap_is_direct": false, "least_direct_gap_eV": 2.8, "density_g_per_cm3": 4.82, "volume_Å3_per_atom": 17.72, "magnetic_order": "none", "formation_energy_with_spin_orbit_eV_per_atom": -1.8, "band_gap_with_spin_orbit_eV": 2.7, "least_direct_gap_with_spin_orbit_eV": 2.73, "dimensions_of_bonding": 3, "is_polar": false, "nearest_neighbours_Å": {"Re–O": 1.9, "K–O": 2.69, "Rb–O": 2.72}, "neighbours": {"Rb1": "6 O (4 at 2.72 and 2 at 3.32 Å)", "Rb2": "6 O (4 at 2.73 and 2 at 3.27 Å)", "K": "6 O (4 at 2.69 and 2 at 2.70 Å)", "Re": "6 O at 1.90 Å [ReO₆ octahedron]", "O1": "1 Re at 1.90 Å, 2 K at 2.70 Å and 3 Rb (2 at 2.73 and 1 at 3.32 Å)", "O2": "1 Re at 1.90 Å, 2 K at 2.69 Å and 3 Rb (1 at 2.72, 1 at 2.73 and 1 at 3.27 Å)"}, "shortest_distances_of_other_pairs_Å": {"Rb–Rb": 3.6, "K–K": 3.64, "K–Re": 3.67, "Rb–K": 3.67, "Rb–Re": 3.71}, "lowest_mixture_of_other_formulas": [{"formula": "Rb2K3ReO6", "space_group": "C2/m", "share_of_atoms": 0.667, "formation_energy_eV_per_atom": -1.821, "structure_is_from": "OQMD"}, {"formula": "Rb5ReO6", "space_group": "C2/m", "share_of_atoms": 0.333, "formation_energy_eV_per_atom": -1.776, "structure_is_by_analogy": true}], "energy_above_that_mixture_meV_per_atom": 0}, "notes_on_the_results": {"notes": ["The relaxed crystal is itself among the listed phases, one from OQMD.", "No moments survive from a start with parallel spins.", "The band gap is indirect, from the zone-boundary point k = (0.5, 0.5, 0) to the zone-boundary point k = (0, 1, 0). The least direct gap lies at the zone-boundary point k = (0, 1, 0). Here k is in the reciprocal axes of the conventional cell."]}, "run_times": {"relaxation_and_ground_state": ["The learned potential PET-MAD, first guess at the structure, which DFT may not use (12 atoms): 11 s on 4 vCPUs (AMD EPYC).", "r²SCAN single point, 3 runs (12 atoms): from 6 s (3×3×3 k-mesh) to 16 s (192 k-points) on 4 vCPUs (AMD EPYC), summing to 32 s.", "r²SCAN relaxation (12 atoms, 36 k-points, 5 steps): 11 s on 4 vCPUs (AMD EPYC).", "r²SCAN single point with band energies (12 atoms, 45 k-points, bands at 85 k-points): 7 s on 16 vCPUs (AMD EPYC).", "r²SCAN single point with band energies (12 atoms, 45 k-points, bands at 19 k-points): 6 s on 4 vCPUs (AMD EPYC).", "r²SCAN+SOC single point with band energies (12 atoms, 3×3×3 k-mesh, bands at 9 k-points): 7 s on 16 vCPUs (AMD EPYC).", "Together these used 7.7 vCPU-minutes."]}}